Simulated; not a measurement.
{"formula": "La2Zn4InSi3", "space_group": "P-4m2", "property": "Bader charges", "method": {"name": "r²SCAN, with Bader's analysis of the density", "program": "our DFT code", "known_error": "In our tests on over 100 crystals, our DFT code's and VASP's mean charges of an element differed by 0.01 e in the median, and by about 0.3 e at most, in perchlorates, where our DFT code's match a calculation with all the electrons."}, "notes": ["Sites are numbered by element in the order of the structure's list, and are given only where an element's atoms differ by 0.05 e or more.", "A Bader charge is not an oxidation state: in a salt it's usually smaller, and in an alloy it also counts how the atoms share the space.", "Our own script averages the atoms' charges, and gives any maximum of the density on a bond between two like atoms of a non-metal or metalloid to those atoms.", "Electrons between the atoms, as in an electride, count as an atom's unless the density has a maximum there."], "values": {"mean_charges_e": {"La": 1.49, "Zn": -0.1, "In": -0.21, "Si": -0.78}, "charges_of_unlike_sites_e": {"Zn1": 0.01, "Zn2": 0.0, "Zn3": -0.21, "Si1": -0.7, "Si2": -0.82}, "mean_basin_volumes_Å3": {"La": 22.6, "Zn": 16.0, "In": 21.9, "Si": 21.9}}, "structure": {"cell": {"a": 4.36, "c": 10.346}, "sites": [["La", "2g", 0, 0.5, 0.2436], ["Zn", "1a", 0, 0, 0], ["Zn", "1b", 0.5, 0.5, 0], ["Zn", "2g", 0, 0.5, 0.6411], ["In", "1c", 0.5, 0.5, 0.5], ["Si", "1d", 0, 0, 0.5], ["Si", "2g", 0, 0.5, 0.8726]], "relaxed_in": "r²SCAN", "starting_structure": "a calculated one from the Alexandria database"}, "ground_state": {"method": "r²SCAN", "program": "our DFT code", "energy_above_hull_meV_per_atom": 60, "magnetic_order": "none"}, "run_times": {"this_property": ["Our DFT code, r²SCAN single point with Bader charges (10 atoms, 432 k-points): 34 s on 4 vCPUs (AMD EPYC)."]}}